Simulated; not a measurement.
{"formula": "OsAs2", "space_group": "Pnnm", "property": "the band gap in the modified Becke–Johnson potential, a semilocal stand-in for a hybrid", "method": {"name": "the mBJ potential, starting from the crystal as relaxed in r²SCAN", "program": "VASP 6.6.1", "run_in": "mBJ", "in_general": "Tran and Blaha's potential (2009) is made for gaps. It is self-consistent on the ground state's structure and magnetic order, without spin–orbit coupling. In our tests against measured gaps, it erred by 0.2 eV without bias for 29 common s–p semiconductors, where r²SCAN was 0.55 too low. mBJ averaged 0.7 too low for wide-gap insulators, 0.4 for empty d shells and 1.3 for copper(I). Open d shells can be far off. VASP gives the potential and its levels, and our own scripts find the band edges.", "caveats": ["The authors of mBJ fitted its two parameters to the measured band gaps of 23 solids, and this crystal may have been among them."]}, "structure": {"cell": {"a": 5.42, "b": 6.208, "c": 3.041}, "sites": [["Os", "2a", 0, 0, 0], ["As", "4g", 0.171, 0.3664, 0]], "relaxed_in": "r²SCAN", "starting_structure": "a measured one from the Crystallography Open Database"}, "values": {"band_gap_in_mBJ_in_eV": 0.88, "excess_of_the_least_direct_gap_over_the_band_gap_in_mBJ_in_eV": 0.26}, "notes_on_the_results": {"notes": ["Band gap in mBJ, by VASP, on the structure that r²SCAN gave: 0.88 eV, indirect, from a point near k = (0, 0.4, 0.18) to a point near k = (0, 0, 0.2). The least direct gap is 1.14 eV, at a point near k = (0, 0.26, 0.22). Here k is in the reciprocal axes of the conventional cell.", "The potential's strength c, which follows from the cell's mean of |∇ρ|/ρ, is 1.22. Becke and Johnson's own potential has c = 1.", "Band gap in r²SCAN itself, by our DFT code in the ground state: 0.80 eV, indirect, from a point near k = (0, 0.37, 0.19) to a point near k = (0, 0, 0.21)."]}, "run_times": {"this_calculation": ["VASP, mBJ ground state and band-edge search (6 atoms, 168 k-points): 67 s on 16 vCPUs (AMD EPYC)."]}}